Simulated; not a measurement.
{"formula": "SrMn2Si2", "space_group": "I4/mmm", "property": "optical response and colour of a metal", "method": {"name": "r²SCAN", "program": "dft", "known_error": "In our tests on 21 metals, its reflectance near 633 nm missed the measured one by 4 percentage points in the median, but by 19 to 28 in copper, TiN and AuAl₂, and in an earlier test by 38 in VN."}, "notes": ["The spectrum is that of independent particles, without local fields or spin–orbit coupling. The free electrons' damping isn't calculated, but taken as 0.1 eV. The transitions between bands are smeared by 0.1 eV, and their lifetimes, which would smooth peaks and dips, are left out.", "A reflectance is a flat surface's at normal incidence, and the colour is that of its mirror reflection in daylight. They and ε are means over polarisations. The film is free-standing and has that mean ε, and the sunlight is AM1.5G. The sphere is far smaller than the wavelength, and a value for a range is a mean over photon energy. The dip is the lowest clear local minimum from 390 to 750 nm, and its place is only rough.", "These are the figures of the magnetic order that is given, and can change much with that order. The plasma energy and colour can be far off if the moments are false.", "The remaining notes are on the crystal's structure and ground state.", "r²SCAN can give a metal moments that are too large, or that the real one lacks, and can choose the wrong order.", "r²SCAN's large moments on Mn made several metals' volumes over 5% too large in our tests."], "caution": "Some of these results are doubtful; see the notes after them.", "values": {"unscreened_plasma_energy_of_free_electrons_eV": null, "polarisation_of_plasmon_and_onset": "none, as they are those of the mean ε", "lowest_plasmon_eV": null, "interband_onset_eV": null, "reflectance_percent": {"450 nm": 43, "550 nm": 55, "633 nm": 47, "650 nm": 46}, "permittivity_at_633_nm": {"ε1": 15, "ε2": 19}, "dip_in_reflectance": {"wavelength_nm": 410, "reflectance_percent": 42}, "interband_ε2": {"0.5 eV": 17, "0.75 eV": 10, "1 eV": 8.7, "1.25 eV": 9.8, "1.5 eV": 15, "2 eV": 20, "3 eV": 13, "5 eV": 8.3}, "colour_CIELAB": {"L*": 77, "a*": -6, "b*": 9, "C*": 11}, "sunlight_absorbed_by_an_opaque_piece_percent": 55, "daylight_through_a_10_nm_film_percent": 21, "width_of_hyperbolic_range_eV": 0.0, "absorption_of_a_small_sphere_in_water_um2_per_um3": {"400 to 700 nm": 14, "700 to 1350 nm": 3.4}, "mean_interband_ε2_from_800_to_2500_nm": 11}, "structure": {"cell": {"a": 4.253, "c": 10.524}, "sites": [["Sr", "2a", 0, 0, 0], ["Mn", "4d", 0, 0.5, 0.25], ["Si", "4e", 0, 0, 0.3805]], "relaxed_in": "r²SCAN", "starting_structure": "a calculated one from the Open Quantum Materials Database"}, "ground_state": {"method": "r²SCAN", "program": "dft", "energy_above_hull_meV_per_atom": 0, "magnetic_order": "antiferromagnetic"}, "notes_on_the_results": {"notes": ["In this method it is a semimetal, whose few free carriers depend on how the Fermi level is smeared. Their plasma energy comes out about 1.4 eV (1.4 across c and 1.3 along c), which is too rough to count as a value, and the plasmon gets none either.", "Up to 8 eV, the mean ε₂ of the transitions between bands has local peaks of 25 at 2.2 eV and 9.5 at 4.5 eV. It is already over 1 at 0.3 eV, the lowest energy that is looked at, so no onset is given.", "At 633 nm, depending on the polarisation, it reflects 44% across c and 53% along c, a contrast of 9 points.", "Between 0.5 and 5 eV, a small sphere of it in water absorbs with its most prominent peak at 3.95 eV, where its cross-section for each volume is 42 μm² per μm³ and ε is −1.9 + 7.9i for the polarisation that absorbs most. By 5 eV that cross-section has risen further, to 56. The sphere's plasmon needs ε₁ near −3.5 and a small ε₂.", "From 4.24 eV to 5.40 eV, ε₁ is negative for one polarisation and positive for another, and that is the widest of several such stretches. But to count as hyperbolic it has to be larger in size than ε₂ in both, and no such range is 0.05 eV wide. Within that stretch it comes nearest at 4.54 eV, where ε is 2.7 + 9.7i across c and −2.4 + 8.6i along c."]}, "run_times": {"this_property": ["r²SCAN single point with independent-particle optics (5 atoms, 972 k-points, 486-point k-mesh for the optics, 69 bands, k·p interpolation between the k-points, spin-polarised): 58 s on 4 vCPUs (AMD EPYC)."]}}